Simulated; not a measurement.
{"formula": "InSiO3", "space_group": "P-31m", "property": "surface energy and band edges", "of": {"face": "(1 0 -1 1)", "termination": "O, with O at 0.32 Å and In at 0.55 Å beneath it as cut"}, "method": {"name": "r²SCAN on a slab, with HSE06 for the band edges that are marked so", "program": "dft", "known_error": "In our tests on ten faces, ionisation energies were on average 0.4 eV off in HSE06 and 0.8 in r²SCAN, and up to 1.1 and 1.7 too low (MgO), and seven faces' affinities 0.3 and 0.4 eV off on average, and up to 0.9 and 1.2; the surface energy is untested."}, "notes": ["The band edges are the crystal's own, and leave out the face's states in the gap.", "The cut breaks 5.3 In–O (2.10 Å) and 5.3 Si–O (1.78 Å) bonds per nm², for the two new faces together.", "The slab is bare and stoichiometric. A learned potential (PET-OMat) chose its cut and starting positions, from which r²SCAN relaxed it, with its middle held. A reconstruction may have been missed.", "The remaining notes are on the crystal's structure and ground state.", "The gap in r²SCAN is typically 20 to 30% too narrow, by our tests."], "values": {"surface_energy_J_per_m2": 1.06, "ionisation_energy_eV": 7.08, "electron_affinity_eV": 3.51, "ionisation_energy_hse06_eV": 7.54, "electron_affinity_hse06_eV": 3.19, "gap_at_face_eV": 2.94, "filled_surface_states_above_valence_top_eV": 0.22, "empty_surface_states_below_conduction_bottom_eV": 0.41, "tensile_surface_stress_averaged_over_directions_N_per_m": 0.3, "outer_atoms_move_out_from_slab_middle_A": {"O": 0.01}}, "structure": {"cell": {"a": 4.75, "c": 6.827}, "sites": [["In", "2e", 0, 0, 0.3007], ["Si", "2c", "1/3", "2/3", 0], ["O", "6k", 0.379, 0, 0.1437]], "relaxed_in": "r²SCAN", "starting_structure": "a calculated one from the Alexandria database", "slab": {"atoms": 50, "thickness_A": 17.6, "surface_cell": {"a": 4.75, "b": 8.32, "gamma": 106.6}}}, "ground_state": {"method": "r²SCAN", "program": "dft", "energy_above_hull_meV_per_atom": 74, "magnetic_order": "none"}, "notes_on_the_results": {"notes": ["The remaining notes are on the crystal's structure and ground state.", "The crystal's relaxation began in space group P-1 with 10 atoms in the primitive cell, and ended within 0.03 Å of the higher symmetry of space group P-31m."]}, "run_times": {"this_property": ["The learned potential PET-OMat, first guess at the structure, which DFT may not use (10 atoms): 10 s on 4 vCPUs (AMD EPYC).", "The learned potential PET-OMat, screening and relaxations of candidate slabs, 3 runs (at most 128 atoms): from 49 s (1 face) to 8.2 min (14 faces) on 16 vCPUs (AMD EPYC), summing to 10 min.", "r²SCAN relaxation in a fixed cell, 7 runs (cell with vacuum): from 10 s (20 atoms, 16 k-points, 5 steps) to 32 s (50 atoms, 12 k-points, 5 steps) on 16 vCPUs (AMD EPYC), summing to 2.1 min.", "r²SCAN single point, 7 runs: from 10 s (30 atoms, 15 k-points, cell with vacuum) to 25 s (30 atoms, 144 k-points, cell with vacuum) on 16 vCPUs, summing to 1.9 min.", "r²SCAN single point, 5 runs: from 9 s (10 atoms, 90 k-points) to 21 s (30 atoms, 6 k-points, cell with vacuum) on 4 vCPUs (AMD EPYC), summing to 71 s.", "r²SCAN single point with band energies, 2 runs (50 atoms, 15 k-points, bands at 29 k-points, cell with vacuum): 35 to 40 s each on 16 vCPUs (AMD EPYC).", "r²SCAN single point with band energies, 2 runs (10 atoms, bands at 1 k-point): 5 s (48 k-points) and 6 s (45 k-points) on 4 vCPUs (AMD EPYC).", "HSE06 single point with band energies (10 atoms, 45 k-points, bands at 5 k-points): 10 s on 16 vCPUs (AMD EPYC).", "HSE06 single point, 3 runs (cell with vacuum): from 33 s (20 atoms, 25 k-points) to 35 s (30 atoms, 6 k-points) on 16 vCPUs (AMD EPYC), summing to 1.7 min.", "Together these used 4.8 vCPU-hours.", "These runs were for 3 cuts of its faces together."]}}